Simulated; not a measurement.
{"formula": "Ti3VMo", "space_group": "C2/m", "property": "plasma frequency and Fermi velocity", "method": {"name": "r²SCAN", "program": "The DFT code and BoltzTraP2 26.3.1", "known_error": "In our tests on 28 metals, its plasma frequencies missed the measured ones by 13% in the median and were mostly too high, most of all in the magnets Fe and FeSn, at 1.7 and 2.6 times the measured."}, "notes": ["BoltzTraP2 interpolated the bands from 3727 irreducible k-points. The sums over the Fermi surface are at 300 K, without spin–orbit coupling. The plasma frequency is Drude's, unscreened. All electrons are taken to have one mean free path λ, which isn't calculated. Correlations that make electrons heavier are left out.", "These are the figures of the magnetic order that is given, and can change much with that order.", "The remaining notes are on the crystal's structure and ground state.", "r²SCAN can give a metal moments that are too large, or that the real one lacks, and can choose the wrong order."], "values": {"plasma_frequency_eV": 2.32, "rms_fermi_velocity_1e5_m_per_s": 1.72, "resistivity_times_mean_free_path_1e-16_ohm_m2": 17.7, "lowest_plasma_frequency_eV": 2.1, "highest_plasma_frequency_eV": 2.47, "resistivity_times_mean_free_path_along_best_axis_1e-16_ohm_m2": 16.2, "resistivity_times_mean_free_path_along_worst_axis_1e-16_ohm_m2": 21.2}, "structure": {"cell": {"a": 9.488, "b": 4.436, "c": 8.024, "beta": 107.42}, "sites": [["Ti", "4i", 0.154, 0, 0.0492], ["Ti", "4i", 0.2412, 0, 0.7532], ["Ti", "4i", 0.3443, 0, 0.4559], ["V", "4i", 0.4552, 0, 0.16], ["Mo", "4i", 0.0495, 0, 0.3459]], "relaxed_in": "r²SCAN", "starting_structure": "a calculated one from the Alexandria database"}, "ground_state": {"method": "r²SCAN", "program": "dft", "energy_above_hull_meV_per_atom": 56, "magnetic_order": "antiferromagnetic"}, "notes_on_the_results": {"notes": ["The plasma frequency is 2.47 eV along [10−1], 2.37 along b and 2.10 at 9° from [101], with a root mean square of 2.32. On their own k-mesh, these sums have 1.12 states per eV and atom at the Fermi level.", "The resistivity times λ is 16.2 × 10⁻¹⁶ Ω m² along b, 16.4 at 8° from [10−1] and 21.2 at 2° from [101], with a harmonic mean of 17.7.", "The remaining notes are on the crystal's structure and ground state.", "Another structure of this formula, one from Alexandria in space group P2_1/m, lies 48 meV per atom below the crystal."]}, "run_times": {"this_property": ["r²SCAN single point with band energies, 22 runs (20 atoms, 288 k-points, spin-polarised): from 55 s (bands at 373 k-points) to 4.5 min (bands at 320 k-points) on 16 vCPUs, summing to 45 min.", "BoltzTraP2, band interpolation and Boltzmann transport, 4 runs (20 atoms, 36 bands): from 7 s (80 irreducible k-points) to 16 s (1,472 irreducible k-points) on 4 vCPUs (AMD EPYC), summing to 37 s.", "BoltzTraP2, band interpolation and Boltzmann transport (20 atoms, 36 bands, 3,727 irreducible k-points): 50 s on 32 vCPUs (Intel Xeon).", "Together these used 12 vCPU-hours."]}}